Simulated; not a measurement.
{"formula": "Li2HfCl6", "space_group": "P-31c", "property": "relaxed structure and formation energy", "method": {"name": "r²SCAN+rVV10", "program": "dft", "known_error": "On layered crystals in our tests, it missed measured formation enthalpies by 0.08 eV per atom and volumes by 1.9% on average. Its competing phases and elements may have used any of our builds. Put on one zero, their energies agreed within 0.13 meV per atom in nine of ten, but about one magnetic run in fifty ended in another state."}, "notes": ["A learned potential took the relaxation's first steps, and DFT finished it. No distortion of lower symmetry was looked for, except any that an order of spins or orbitals brings, so the crystal may be unstable against one.", "The values with spin–orbit coupling rest on a further run, with no atom moved. All the others leave it out.", "The hull is built from a list of measured and predicted phases of these elements, in the same method. Most of those were relaxed by a learned potential and then loosely by DFT, which in a few left the potential's cell as it was.", "In our tests the cohesive energies of 22 transition metals missed by 0.4 eV per atom on average, and a compound carries its elements' errors in proportion.", "A label such as Li1 counts that element's sites, in the structure's order.", "The formation energy is relative to bcc Li, hcp Hf and Cl₂ molecules.", "The gap of a halide in r²SCAN+rVV10 is typically 25 to 35% too narrow, by our tests."], "caution": "Some of these results are doubtful; see the notes after them.", "values": {"formation_energy_eV_per_atom": -2.18, "energy_above_hull_meV_per_atom": 0, "cohesive_energy_eV_per_atom": 4.16, "band_gap_eV": 4.51, "gap_is_direct": false, "least_direct_gap_eV": 4.64, "density_g_per_cm3": 3.37, "volume_Å3_per_atom": 22.16, "magnetic_order": "none", "formation_energy_with_spin_orbit_eV_per_atom": -2.179, "band_gap_with_spin_orbit_eV": 4.44, "least_direct_gap_with_spin_orbit_eV": 4.55, "dimensions_of_bonding": 2, "is_polar": false, "nearest_neighbours_Å": {"Hf–Cl": 2.45, "Li–Cl": 2.54}, "neighbours": {"Li1": "6 Cl at 2.54 Å [LiCl₆ octahedron, angles 85 to 93°]", "Li2": "6 Cl at 2.55 Å [LiCl₆ octahedron, angles 85 to 93°]", "Hf": "6 Cl at 2.45 Å [HfCl₆ octahedron]", "Cl": "1 Hf at 2.45 Å and 2 Li at 2.54 and 2.55 Å"}, "shortest_distances_of_other_pairs_Å": {"Li–Li": 3.63, "Li–Hf": 3.63}, "lowest_mixture_of_other_formulas": [{"formula": "HfCl4", "space_group": "P2/c", "share_of_atoms": 0.556, "formation_energy_eV_per_atom": -2.168, "structure_is_from": "the Materials Project"}, {"formula": "LiCl", "space_group": "Fm-3m", "share_of_atoms": 0.444, "formation_energy_eV_per_atom": -2.126, "structure_is_from": "the Materials Project"}], "energy_above_that_mixture_meV_per_atom": -31}, "structure": {"cell": {"a": 6.286, "c": 11.657}, "sites": [["Li", "2a", 0, 0, 0.25], ["Li", "2c", "1/3", "2/3", 0.25], ["Hf", "2d", "2/3", "1/3", 0.25], ["Cl", "12i", 0.0117, 0.3446, 0.6308]], "relaxed_in": "r²SCAN+rVV10", "before_relaxation": {"source": "a guess, made by putting other elements into another crystal's structure, and relaxing or resizing it with learned potentials", "space_group": "P-31c", "cell": {"a": 6.33, "c": 12.611}, "sites": [["Li", "2a", 0, 0, 0.25], ["Li", "2c", "1/3", "2/3", 0.25], ["Hf", "2d", "2/3", "1/3", 0.25], ["Cl", "12i", 0.0132, 0.3467, 0.64]]}}, "notes_on_the_results": {"notes": ["Through its 6 Cl, each Li shares edges with 3 Li and 3 Hf. Through its 6 Cl, Hf shares edges with 6 Li.", "The strongest bonds, judged by their lengths, form layers, and the shortest contact between those is Cl–Cl at 3.66 Å.", "Learned potentials relaxed some other structures of this formula and put them higher, and DFT didn't calculate them, so one may still be lower.", "No moments survive from a start with parallel spins.", "The band gap is indirect, from Γ to M. The least direct gap lies at Γ."]}, "run_times": {"relaxation_and_ground_state": ["The learned potential PET-MAD, first guess at the structure, which DFT may not use (18 atoms): 10 s on 4 vCPUs (AMD EPYC).", "r²SCAN+rVV10 single point, 2 runs (18 atoms, 32 k-points): 13 s and 22 s (spin-polarised) on 4 vCPUs (Intel Xeon).", "r²SCAN+rVV10 relaxation, 3 runs (18 atoms): from 5 s (32 k-points, 2 steps) to 24 s (144 k-points, 2 steps) on 16 vCPUs, summing to 42 s.", "r²SCAN+rVV10 single point with band energies, 2 runs (18 atoms, 32 k-points): 5 s (bands at 38 k-points) and 8 s (bands at 22 k-points) on 16 vCPUs.", "r²SCAN+rVV10+SOC single point with band energies (18 atoms, 32 k-points, bands at 11 k-points): 20 s on 16 vCPUs (Intel Xeon).", "Together these used 23 vCPU-minutes."]}}